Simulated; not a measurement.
{"formula": "AgTiO(PO4)", "space_group": "C2/c", "property": "Bader charges", "method": {"name": "r²SCAN, with Bader's analysis of the density", "program": "our DFT code", "known_error": "In our tests on over 100 crystals, our DFT code's and VASP's mean charges of an element differed by 0.01 e in the median, and by about 0.3 e at most, in perchlorates, where our DFT code's match a calculation with all the electrons."}, "notes": ["Sites are numbered by element in the order of the structure's list, and are given only where an element's atoms differ by 0.05 e or more.", "A Bader charge is not an oxidation state: in a salt it's usually smaller, and in an alloy it also counts how the atoms share the space.", "Our own script averages the atoms' charges, and gives any maximum of the density on a bond between two like atoms of a non-metal or metalloid to those atoms.", "The remaining notes are on the crystal's structure and ground state.", "r²SCAN puts Cu's and Ag's filled d levels too high, so such a compound's gap is typically 0.8 to 1.5 eV too narrow, and can close."], "structure": {"cell": {"a": 6.736, "b": 8.623, "c": 7.138, "beta": 115.73}, "sites": [["Ag", "4e", 0, 0.3269, 0.25], ["Ti", "4a", 0, 0, 0], ["P", "4e", 0, 0.6813, 0.25], ["O", "4e", 0, 0.0626, 0.25], ["O", "8f", 0.0853, 0.2158, 0.6233], ["O", "8f", 0.1859, 0.4256, 0.8972]], "relaxed_in": "r²SCAN", "starting_structure": "a calculated one from the Alexandria database"}, "values": {"mean_charges_e": {"Ag": 0.76, "Ti": 2.41, "P": 3.88, "O": -1.41}, "charges_of_unlike_sites_e": {"O1": -1.11, "O2": -1.48, "O3": -1.48}, "mean_basin_volumes_Å3": {"Ag": 17.6, "Ti": 6.9, "P": 2.8, "O": 13.2}}, "ground_state": {"method": "r²SCAN", "program": "our DFT code", "energy_above_hull_meV_per_atom": 27, "magnetic_order": "none"}, "notes_on_the_results": {"notes": ["The remaining notes are on the crystal's structure and ground state.", "Another structure of this formula, one from the Materials Project in space group Pna2_1, lies 10 meV per atom below the crystal."]}, "run_times": {"this_property": ["Our DFT code, r²SCAN single point with Bader charges (16 atoms, 245 k-points): 13 s on 16 vCPUs (AMD EPYC)."]}}